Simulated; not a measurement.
{"formula": "PbS", "space_group": "Cmcm", "property": "phonon-limited carrier mobility", "of": {"carriers": "electrons"}, "method": {"name": "An attempt at the iterated Boltzmann equation with all phonons and electron–phonon matrix elements in PBEsol at the structure given, dipoles and quadrupoles included, on bands that our own script fitted to HSE06's, with spin–orbit coupling in the bands but not in the permittivities", "program": "ABINIT 10.8.3, and our DFT code for HSE06's bands", "known_error": "In our tests it found imaginary phonons in several crystals that exist at 300 K, among them halides of silver and thallium, and cubic perovskites."}, "notes": ["Spin–orbit coupling, which the permittivities lack, can bring the bands' edges up to about 1 eV closer with so heavy an element, so the electronic permittivity may be too low.", "The remaining notes are on the crystal's structure and ground state.", "Without spin–orbit coupling, the gap in r²SCAN+rVV10 of a compound of Pb, Bi or Po can be far wider than the real one, as it is in PbTe and Bi₂Te₃.", "With spin–orbit coupling a gap in r²SCAN+rVV10 is usually too narrow, so it needn't be nearer the real one than the gap without."], "caution": "Some of these results are doubtful; see the notes after them.", "values": {"drift_mobility_300K_cm2_per_V_s": null}, "structure": {"cell": {"a": 4.13, "b": 11.734, "c": 4.258}, "sites": [["Pb", "4c", 0, 0.1276, 0.25], ["S", "4c", 0, 0.3562, 0.25]], "relaxed_in": "r²SCAN+rVV10", "starting_structure": "a calculated one from the Materials Project"}, "ground_state": {"method": "r²SCAN+rVV10", "program": "our DFT code", "energy_above_hull_meV_per_atom": 19, "magnetic_order": "none"}, "notes_on_the_results": {"notes": ["No value is given, since the crystal has imaginary phonons in PBEsol at this structure, which wasn't relaxed in PBEsol. The crystal may distort, or be held by its atoms' own motion, or PBEsol may be wrong at this structure.", "The run's numbers follow all the same, and may be far off. Its mobility at 300 K came out at 280 cm²/(V s) as a mean over directions, with 260 along a, 210 along b and 360 along c. The imaginary phonons, which reach about 2i meV, are left out of the scattering. Real phonons near zero energy scatter too strongly, since nothing here stiffens them as the atoms' own motion would at 300 K.", "Of the electrons, 81% lie in two valleys near k = (0, 1, 0.35) in the cell's reciprocal vectors, 6% in two valleys near k = (0.42, 1, 0) in the cell's reciprocal vectors (85 meV further from the gap) and 13% in two valleys near k = (0.14, 1, 0) in the cell's reciprocal vectors (101 meV further from the gap). HSE06 can misplace one valley against another by 0.1 eV, which could change the mobility severalfold. The valleys' places and number are PBEsol's.", "Averaged over the electrons at 300 K, their conductivity mass is 0.22 mₑ as a mean over directions and their density-of-states mass, for all the valleys together, 0.39 mₑ. The mobility and that conductivity mass imply that they lose their momentum every 35 fs.", "With PBEsol's gap widened by 0.66 eV, as much as HSE06 widens it, and without spin–orbit coupling, the electronic permittivity is 12.2 as a mean over directions. The highest phonon has 32 meV.", "With a third as many wavevectors for the carriers, the mobility is 431% higher, so the value isn't converged.", "The phonon that bends the layers is hard to interpolate, and its speed wasn't corrected, so the scattering by it may be wrong.", "The remaining notes are on the crystal's structure and ground state.", "The crystal lies 19 meV per atom above another structure of this formula, a measured one (COD 9013402) in space group Fm-3m."]}, "run_times": {"this_property": ["ABINIT, PBEsol search for band valleys with its ground state (4 atoms, bands with spin–orbit coupling): 7.4 min on 32 vCPUs (Intel Xeon).", "ABINIT, PBEsol DFPT electron–phonon coupling with its ground state and iterative Boltzmann mobilities, completed despite an imaginary phonon (4 atoms, 4×4×4 q-mesh, k-meshes up to 40×40×34 near the band edge, bands with spin–orbit coupling): 82 min on 60 vCPUs (AMD EPYC)."]}}